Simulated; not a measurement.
{"formula": "Ru2Ge3", "space_group": "P-4c2", "property": "point defect", "of": {"defect": "Ru vacancy", "site": ["Ru", "2a", 0, 0, 0.25]}, "method": {"name": "r²SCAN supercell at one k-point, searched from several starting structures in PBEsol, corrected for its size, and set against HSE06's band edges", "program": "VASP 6.6.1, with our DFT code for the band edges and the permittivity, and pydefect 0.10.1 for the correction", "known_error": "This sort of defect wasn't checked systematically, but donors' levels deeper than 0.1 eV were 0.4 eV from measured ones on average, and anion vacancies' 0.6 eV; formation energies were 0.5 eV off for Schottky and Frenkel pairs, nearly all in halides, and a like calculation of neutral oxygen vacancies was 0.8 eV off."}, "notes": ["This method has missed carriers that trap themselves on low-spin Co in its oxides, so it may miss one on Ru here, and a level near a band edge may in truth be deeper.", "The remaining notes are on the crystal's structure and ground state.", "A real form can lie above another if it is made at high pressure or temperature. DFT can also misrank two forms, as r²SCAN puts rutile above anatase, and hcp Co above bcc.", "In an intermetallic compound, boride, carbide or silicide of a transition metal, the gap in r²SCAN can be too wide as well as too narrow."], "structure": {"cell": {"a": 5.736, "c": 9.278}, "sites": [["Ru", "2a", 0, 0, 0.25], ["Ru", "2d", 0.5, 0.5, 0], ["Ru", "4i", 0, 0.5, 0.1233], ["Ge", "4e", 0.3265, 0.3265, 0.25], ["Ge", "8j", 0.1517, 0.2823, 0.9143]], "relaxed_in": "r²SCAN", "starting_structure": "a calculated one from the Materials Project"}, "values": {"host_band_gap_eV": 0.78, "stable_charges": [2, -2], "further_charges_may_be_stable": true, "transition_levels": [{"charges": "+2/-2", "above_valence_band_eV": 0.41, "below_conduction_band_eV": 0.37}], "formation_energy_with_fermi_level_at_valence_band_top_eV": {"+2": 1.31, "0": 2.27, "-2": 2.93}, "formation_energy_with_fermi_level_in_mid_gap_eV": 2.09, "growth_for_these_energies": {"favours_the_defect": "most", "chemical_potentials_from_elements_at_0_K_eV": {"Ru": -0.8}, "in_equilibrium_with": ["elemental Ge"]}, "opposite_growth": {"chemical_potentials_from_elements_at_0_K_eV": {"Ru": 0.0}, "in_equilibrium_with": ["elemental Ru"], "adds_to_formation_energy_eV": 0.8}}, "ground_state": {"method": "r²SCAN", "program": "our DFT code", "energy_above_hull_meV_per_atom": 6, "magnetic_order": "none"}, "notes_on_the_results": {"notes": ["Charges from +2 to −2 were calculated, in a supercell of 80 atoms whose images lie 11.5 Å apart. There, at one mean-value k-point, away from Γ, VASP relaxed 17 defect structures with PBEsol, and then, with r²SCAN, the best at each charge that the defect held. A relaxation stops, often at its first step in the second functional, once it is predicted to gain under 4 meV more in the first or 8 meV in the second, and that gain is counted. One that runs out of steps may have up to 50 meV left. The size correction (after Kumagai and Oba) uses a static permittivity taken as 68 to over 200 by axis. In our DFT code's perturbation theory with r²SCAN a polar vibration is too near zero in frequency to fix the permittivity, and that vibration is taken as real and very soft. That functional gives this crystal a direct gap of only 0.46 eV, so the permittivity is a rough one, from a coarse k-mesh that avoids the points of high symmetry. Of three sites it is on the one that is lowest at a charge of 0, by 0.06 and 0.07 eV in PBEsol. Its other charges were started only there, and on another site its levels may differ.", "Aligned by the mean electrostatic potential, HSE06's valence-band top lies 0.10 eV below r²SCAN's, and its conduction-band bottom 0.21 eV above r²SCAN's, whose gap is 0.47 eV with the supercell's settings. Unless it is said below, a deep level stays put while those edges move, so its depth changes by that edge's shift.", "The level (+2/−2) is where those two charges cross, but the charge +1 may be stable between them, since its electron might trap itself in so polar a crystal, and no distortion that would trap it was calculated. The charge of +2 may not be stable at all, since the state at a charge of −1 may lie lower. The charge of −2 may not be stable at all, since the state at a charge of +1 may lie lower. At a charge of −2 the electron has a wide orbital made of the band's own states, so that electron's energy is counted from the conduction-band bottom, and moves with it from r²SCAN to HSE06.", "At a charge of +2, its 6 nearest Ge (at first 2.39 to 2.65 Å away) move by under 0.05 Å on average. At a charge of −2, its 6 nearest Ge (at first 2.39 to 2.65 Å away) move by up to 0.1 Å outwards and 0.2 Å inwards.", "These further numbers aren't settled. States at a charge of +1 and −1 aren't counted, since a carrier might trap itself more deeply. If they are counted, then by r²SCAN's own states, at +2, +1, 0, −1 and −2, the metastable (−1/−2) lies 0.27 eV above the valence-band top, (+2/−2) lies 0.37 eV below the conduction-band bottom and the metastable (+2/+1) lies 0.31 eV below the conduction-band bottom. A carrier in a wide orbital is counted from its band edge there, and moves with it from r²SCAN to HSE06. The energy of so spread an electron depends on the cell. At its one k-point, the perfect crystal's lowest empty level lies 0.10 eV above the conduction-band bottom.", "The remaining notes are on the crystal's structure and ground state.", "The crystal lies 6 meV per atom above another structure of this formula, one from the Materials Project in space group Pbcn."]}, "run_times": {"this_property": ["Our DFT code, r²SCAN single point (20 atoms, 36 k-points): 16 s on 4 vCPUs (AMD EPYC).", "Our DFT code, HSE06 single point with band energies (20 atoms, 75 k-points, bands at 2 k-points): 2.6 min on 16 vCPUs (AMD EPYC).", "Our DFT code, r²SCAN single point with band energies (20 atoms, 64 k-points, bands at 4 k-points): 18 s on 4 vCPUs (AMD EPYC).", "Our DFT code, r²SCAN DFPT permittivity and Born charges with their ground state (20 atoms, 32 k-points): 3.5 min on 16 vCPUs (AMD EPYC).", "Our DFT code, r²SCAN DFPT Γ-point phonons with their ground state (20 atoms, 32 k-points): 25 min on 16 vCPUs (AMD EPYC).", "pydefect, finite-size charge corrections, 15 runs: 2 to 3 s each on 4 vCPUs, summing to 39 s.", "Its runs, timed or not, include those on the perfect crystal, and any on an element, but not those behind its hull of competing phases."]}}